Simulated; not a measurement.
{"formula": "Fe(SeO4)F", "space_group": "P-1", "property": "band gap", "method": {"name": "HSE06, without phonons or spin–orbit coupling", "program": "dft", "known_error": "In our tests on 44 magnetic insulators of 3d metals, HSE06 missed the measured gap, mostly an edge of absorption, by 0.7 eV on average, and was usually too wide."}, "notes": ["Whether the gap is direct is judged in the zone of the magnetic cell, which is twice as large as the crystal's primitive cell and folds its bands.", "Excitations within a partly filled d shell can absorb light far below this gap.", "The remaining notes are on the crystal's structure and ground state.", "r²SCAN+U can choose the wrong magnetic order, or give one to a crystal that really has none."], "caution": "The crystal's structure or ground state is in some doubt; see the notes after the results.", "structure": {"cell": {"a": 5.385, "b": 5.336, "c": 7.593, "alpha": 66.85, "beta": 68.21, "gamma": 82.11}, "sites": [["Fe", "1a", 0, 0, 0], ["Fe", "1g", 0, 0.5, 0.5], ["Se", "2i", 0.3584, 0.0596, 0.2644], ["O", "2i", 0.2216, 0.1941, 0.439], ["O", "2i", 0.3268, 0.8444, 0.8442], ["O", "2i", 0.2182, 0.1719, 0.0882], ["O", "2i", 0.3353, 0.7257, 0.3789], ["F", "2i", 0.0423, 0.3386, 0.7651]], "relaxed_in": "r²SCAN+U (U = 2.5 eV on Fe)", "starting_structure": "a calculated one from the Open Quantum Materials Database"}, "values": {"band_gap_eV": 4.01, "gap_type": "direct", "least_direct_gap_eV": 4.01, "sizes_of_the_largest_moments_within_atomic_spheres_μB": {"Fe": 4.08}}, "ground_state": {"method": "r²SCAN+U", "program": "dft", "energy_above_hull_meV_per_atom": 0, "band_gap_eV": 2.85, "magnetic_order": "antiferromagnetic"}, "notes_on_the_results": {"notes": ["The remaining notes are on the crystal's structure and ground state.", "The crystal's relaxation moved far from the starting structure."]}, "run_times": {"this_property": ["HSE06 single point with band energies (28 atoms, 3×3×3 k-mesh, bands at 9 k-points, spin-polarised): 93 s on 16 vCPUs (AMD EPYC)."]}}